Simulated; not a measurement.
{"formula": "Co2Al2Ge", "space_group": "P-3m1", "property": "plasma frequency and Fermi velocity", "method": {"name": "r²SCAN", "program": "The DFT code and BoltzTraP2 26.3.1", "known_error": "In our tests on 28 metals, its plasma frequencies missed the measured ones by 13% in the median and were mostly too high, most of all in the magnets Fe and FeSn, at 1.7 and 2.6 times the measured."}, "notes": ["BoltzTraP2 interpolated the bands from 394 irreducible k-points. The sums over the Fermi surface are at 300 K, without spin–orbit coupling. The plasma frequency is Drude's, unscreened. All electrons are taken to have one mean free path λ, which isn't calculated. Correlations that make electrons heavier are left out.", "The remaining notes are on the crystal's structure and ground state.", "r²SCAN puts the magnetic metals Cr, Fe and Co too low in energy beside many of their compounds, so one that has been made can seem unstable, most of all where that element is among its competing phases."], "structure": {"cell": {"a": 3.944, "c": 4.907}, "sites": [["Co", "2d", "1/3", "2/3", 0.1412], ["Al", "2d", "1/3", "2/3", 0.6409], ["Ge", "1a", 0, 0, 0]], "relaxed_in": "r²SCAN", "starting_structure": "a calculated one from the Alexandria database"}, "values": {"plasma_frequency_eV": 4.82, "rms_fermi_velocity_1e5_m_per_s": 4.49, "resistivity_times_mean_free_path_1e-16_ohm_m2": 10.2, "lowest_plasma_frequency_eV": 3.79, "highest_plasma_frequency_eV": 5.27, "resistivity_times_mean_free_path_along_best_axis_1e-16_ohm_m2": 8.53, "resistivity_times_mean_free_path_along_worst_axis_1e-16_ohm_m2": 16.8}, "ground_state": {"method": "r²SCAN", "program": "dft", "energy_above_hull_meV_per_atom": 122, "magnetic_order": "none"}, "notes_on_the_results": {"notes": ["The plasma frequency is 5.27 eV in the ab plane and 3.79 along c, with a root mean square of 4.82. On their own k-mesh, these sums have 0.58 states per eV and atom at the Fermi level.", "The resistivity times λ is 8.53 × 10⁻¹⁶ Ω m² in the ab plane and 16.8 along c, with a harmonic mean of 10.2."]}, "run_times": {"this_property": ["r²SCAN single point with band energies, 3 runs (5 atoms, 800 k-points): from 10 s (bands at 131 k-points) to 14 s (bands at 320 k-points) on 4 vCPUs (AMD EPYC), summing to 38 s.", "BoltzTraP2, band interpolation and Boltzmann transport, 2 runs (5 atoms, 3 bands): 7 s (131 irreducible k-points) and 8 s (394 irreducible k-points) on 4 vCPUs (AMD EPYC).", "Together these used 3.5 vCPU-minutes."]}}